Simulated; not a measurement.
{"formula": "LaSnF5", "space_group": "C2/c", "property": "effective masses", "method": {"name": "r²SCAN without spin–orbit coupling or phonons, as the bare bands' conductivity masses, averaged over each edge's carriers at 300 K", "program": "The DFT code and BoltzTraP2 26.3.1", "known_error": "In our tests against HSE06 with spin–orbit coupling, r²SCAN's mean masses were 8% off for the electrons of 12 semiconductors and 13% off for the holes of nine, which were mostly too light."}, "notes": ["A carrier's mass is the harmonic mean over directions.", "The distance to the next band is the least at one k-point, among the states within 0.1 eV of the edge.", "Values are capped at 50 mₑ. A heavier mass is only rough, and the interpolation's noise can make it far too light.", "Coordinates of k are in the reciprocal axes of the conventional cell.", "The remaining notes are on the crystal's structure and ground state.", "The gap of a halide in r²SCAN is typically 25 to 35% too narrow, by our tests."], "values": {"electron_mass_mₑ": 1.7, "electron_masses_by_direction_mₑ": {"along c": 0.93, "along b": 1.4, "normal to the bc plane": "over 50"}, "electron_density_of_states_mass_mₑ": 3.0, "effective_density_of_conduction_states_at_300_K_per_cm3": 1.3e+20, "conduction_bottom_at": "Γ", "distance_to_the_next_conduction_band_eV": 0.32, "hole_mass_mₑ": 2.2, "hole_masses_by_direction_mₑ": {"at 16° from the normal to the bc plane": 1.4, "at 16° from c": 2.5, "along b": 4.3}, "hole_density_of_states_mass_mₑ": 2.2, "effective_density_of_valence_states_at_300_K_per_cm3": 8.3e+19, "valence_top_at": "zone-boundary point k = (1, 0, 0)", "distance_to_the_next_valence_band_eV": 0.32}, "structure": {"cell": {"a": 9.171, "b": 7.633, "c": 9.032, "beta": 109.49}, "sites": [["La", "4a", 0, 0, 0], ["Sn", "4e", 0, 0.4842, 0.25], ["F", "4e", 0, 0.9281, 0.25], ["F", "8f", 0.0502, 0.2868, 0.1126], ["F", "8f", 0.2407, 0.4288, 0.4067]], "relaxed_in": "r²SCAN", "starting_structure": "a calculated one from the Alexandria database"}, "ground_state": {"method": "r²SCAN", "program": "dft", "energy_above_hull_meV_per_atom": 151, "magnetic_order": "none"}, "notes_on_the_results": {"notes": ["Electrons, whose edge lies at Γ: 0.93 mₑ along c, 1.44 along b and 53 normal to the bc plane, with a harmonic mean of 1.68. Their density-of-states mass, with all bands and valleys, is 3.03 mₑ. At the edge's own wavevector, the next band lies 0.43 eV higher. Among the states within 0.1 eV of the edge, that vertical distance falls to about 0.32 eV."]}, "run_times": {"this_property": ["r²SCAN single point with band energies, 5 runs (14 atoms, 36 k-points): from 8 s (bands at 55 k-points) to 18 s (bands at 320 k-points) on 16 vCPUs (AMD EPYC), summing to 70 s.", "BoltzTraP2, band interpolation and Boltzmann transport (14 atoms, 6 bands, 564 irreducible k-points): 5 s on 4 vCPUs (AMD EPYC).", "Together these used 19 vCPU-minutes."]}}